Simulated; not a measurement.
{"formula": "BaMgAsF", "space_group": "P4/nmm", "property": "point defect", "of": {"defect": "Mg on Ba's site"}, "method": {"name": "r²SCAN supercell at one k-point, searched from several starting structures in PBEsol, relaxed in VASP, given its energies by single points in our DFT code, corrected for its size, and set against HSE06's band edges", "program": "VASP 6.6.1 for the supercells' structures, with our DFT code for their energies, our DFT code for the band edges and the permittivity, and pydefect 0.10.1 for the correction", "known_error": "This sort of defect wasn't checked systematically, but donors' levels deeper than 0.1 eV were 0.4 eV from measured ones on average, and anion vacancies' 0.6 eV; formation energies were 0.5 eV off for Schottky and Frenkel pairs, nearly all in halides, and a like calculation of neutral oxygen vacancies was 0.8 eV off. All those tests but the oxygen vacancies' had VASP's energies for the supercells, and not our DFT code's. The cells weren't relaxed again in our DFT code, which would usually change the energies only slightly."}, "notes": ["Charges from +2 to −2 were calculated, in a supercell of 48 atoms whose images lie 9.8 Å apart. There, at one mean-value k-point, away from Γ, VASP relaxed 15 defect structures with PBEsol, and then, with r²SCAN, the best at each charge that the defect held. A relaxation stops, often at its first step in the second functional, once it is predicted to gain under 4 meV more in the first or 8 meV in the second, and that gain is counted. One that runs out of steps may have up to 50 meV left. The size correction (after Kumagai and Oba) uses a static permittivity of 13.1 to 13.7 by axis.", "F₂ is taken as no richer than at 1000 K and 1 bar, and all else is at 0 K.", "An electron that might trap itself beside it wasn't sought. Only the nearest neighbours are listed, so longer bonds may be left out.", "The remaining notes are on the crystal's structure and ground state.", "The gap in r²SCAN is typically 20 to 30% too narrow, by our tests."], "caution": "Some of these results are doubtful; see the notes after them.", "structure": {"origin_choice": 2, "cell": {"a": 4.397, "c": 9.608}, "sites": [["Ba", "2c", 0.25, 0.25, 0.346], ["Mg", "2a", 0.75, 0.25, 0], ["As", "2c", 0.25, 0.25, 0.8401], ["F", "2b", 0.75, 0.25, 0.5]], "relaxed_in": "r²SCAN", "starting_structure": "a calculated one, made by putting other elements into a structure from the Materials Project or the Crystallography Open Database and relaxing it with the learned potential PET-OMat"}, "values": {"host_band_gap_eV": 2.2, "stable_charges": [0], "transition_levels": [], "formation_energy_with_fermi_level_at_valence_band_top_eV": {"0": 1.18}, "formation_energy_with_fermi_level_in_mid_gap_eV": 1.18, "growth_for_these_energies": {"favours_the_defect": "most", "chemical_potentials_from_elements_at_0_K_eV": {"Mg": 0.0, "Ba": -1.3}, "in_equilibrium_with": ["solid BaMg₂As₂ from the Materials Project", "solid MgF₂ from the Materials Project"]}, "opposite_growth": {"chemical_potentials_from_elements_at_0_K_eV": {"Mg": -0.39, "Ba": -0.73}, "in_equilibrium_with": ["solid BaF₂ from the Materials Project", "solid Ba₃As₂ (structure by analogy)"], "adds_to_formation_energy_eV": 0.97}}, "ground_state": {"method": "r²SCAN", "program": "our DFT code", "energy_above_hull_meV_per_atom": 0, "magnetic_order": "none"}, "notes_on_the_results": {"notes": ["Aligned by the mean electrostatic potential, HSE06's valence-band top lies 0.24 eV below r²SCAN's, and its conduction-band bottom 0.02 eV above r²SCAN's, whose gap is 1.93 eV with the supercell's settings. Unless it is said below, a deep level stays put while those edges move, so its depth changes by that edge's shift.", "The formation energies and levels are from single points in our DFT code with r²SCAN, at the same k-point, on the structures that VASP relaxed: the perfect cell's and the defect's at charges of 0, −1 and −2. The elements' energies are our DFT code's too, as the chemical potentials are. The structures, the spins and the orbitals that decide which states count are VASP's. So are r²SCAN's own gap and band edges above.", "The defect is neutral at every Fermi level, with no level in the gap.", "At a charge of 0, it has 4 F at 1.96 Å, where Ba had 4 F at 2.65 Å and 4 As at 3.59 Å (of which 4 As are now 4.59 to 4.64 Å away), and lies 1.6 Å off the site.", "With the Fermi level at the valence-band top, the formation energy is 4.48 eV at a charge of −1 and 7.32 eV at −2. By these runs those charges are never stable, and in a larger cell the defect may not keep them."]}, "run_times": {"this_property": ["Our DFT code, r²SCAN single point (8 atoms, 64 k-points): 8 s on 4 vCPUs (AMD EPYC).", "Our DFT code, HSE06 single point (8 atoms, 64 k-points): 23 s on 16 vCPUs (AMD EPYC).", "Our DFT code, r²SCAN single point with band energies (8 atoms, 147 k-points, bands at 4 k-points): 8 s on 4 vCPUs (AMD EPYC).", "Our DFT code, r²SCAN DFPT Γ-point phonons, permittivity and Born charges with their ground state (8 atoms, 72 k-points, further k-points of its own for the field's response): 32 s on 16 vCPUs (AMD EPYC).", "pydefect, finite-size charge corrections, 15 runs: 2 to 3 s each on 4 vCPUs, summing to 43 s.", "Our DFT code, r²SCAN single point, 4 runs (48 atoms, 1 k-point): from 19 s to 47 s (spin-polarised, charged cell) on 4 vCPUs (Intel Xeon), summing to 2.1 min.", "Its runs, timed or not, include those on the perfect crystal, and any on an element, but not those behind its hull of competing phases."]}}